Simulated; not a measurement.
{"formula": "Ba8PdPtAg2", "space_group": "P2/m", "property": "relaxed structure and formation energy", "method": {"name": "r²SCAN", "program": "our DFT code", "known_error": "On alloys and other crystals with few anions or none in our tests, it missed measured formation enthalpies by 0.05 eV per atom and volumes by 1.5% on average. Its competing phases and elements may have used any of our builds. Put on one zero, their energies agreed within 0.13 meV per atom in nine of ten, but about one magnetic run in fifty ended in another state."}, "notes": ["A learned potential took the relaxation's first steps, and DFT finished it. No distortion of lower symmetry was looked for, except any that an order of spins or orbitals brings, so the crystal may be unstable against one.", "The values with spin–orbit coupling rest on a further run, with no atom moved. All the others leave it out. In our tests on six compounds, our DFT code and VASP differed by 0.01 eV per atom on average in the coupling's effect on the formation energy.", "The hull is built from a list of measured and predicted phases of these elements, in the same method. Most of those were relaxed by a learned potential and then loosely by DFT, which in a few left the potential's cell as it was.", "In our tests the cohesive energies of 22 transition metals missed by 0.4 eV per atom on average, and a compound carries its elements' errors in proportion.", "The states at the Fermi level are averaged over about 0.1 eV.", "A label such as Ba1 counts that element's sites, in the structure's order.", "The formation energy is relative to bcc Ba, fcc Pd (ferromagnetic in r²SCAN, unlike the real metal; the moments lower that metal by about 10 meV per Pd atom), fcc Pt and fcc Ag.", "Our list of phases has no other structure of this formula, so none was compared."], "values": {"formation_energy_eV_per_atom": -0.369, "energy_above_hull_meV_per_atom": 30, "cohesive_energy_eV_per_atom": 3.02, "band_gap_eV": 0.0, "states_at_fermi_level_per_eV_per_atom": 0.62, "unenhanced_sommerfeld_coefficient_mJ_per_K2_per_mol_of_atoms": 1.47, "density_g_per_cm3": 4.66, "volume_Å3_per_atom": 48.02, "magnetic_order": "none", "formation_energy_with_spin_orbit_eV_per_atom": -0.357, "band_gap_with_spin_orbit_eV": 0.0, "states_at_fermi_level_with_spin_orbit_per_eV_per_atom": 0.63, "dimensions_of_bonding": 3, "is_polar": false, "nearest_neighbours_Å": {"Ba–Pt": 3.14, "Ba–Pd": 3.17, "Ba–Ag": 3.34}, "neighbours": {"Ba1": "1 Pd at 3.17 Å and 2 Ag at 3.34 Å", "Ba2": "1 Pt at 3.14 Å and 2 Ag at 3.35 Å", "Ba3": "1 Pt at 3.17 Å, 1 Pd at 3.22 Å and 1 Ag at 3.41 Å", "Pd": "6 Ba (2 at 3.17 and 4 at 3.22 Å) [octahedron, angles 82 to 98°]", "Pt": "6 Ba (2 at 3.14 and 4 at 3.17 Å) [octahedron, angles 84 to 96°]", "Ag": "6 Ba (2 at 3.34, 2 at 3.35 and 2 at 3.41 Å) [octahedron]"}, "lowest_mixture_of_other_formulas": [{"formula": "BaAg", "space_group": "Pnma", "share_of_atoms": 0.333, "formation_energy_eV_per_atom": -0.267, "structure_is_from": "the Materials Project"}, {"formula": "Ba3Pt", "space_group": "R-3", "share_of_atoms": 0.333, "formation_energy_eV_per_atom": -0.579, "structure_is_from": "our own calculations"}, {"formula": "Ba10Pd3", "space_group": "C2", "share_of_atoms": 0.271, "formation_energy_eV_per_atom": -0.328, "structure_is_from": "our own calculations"}, {"formula": "Ba2Pd", "space_group": "R3m", "share_of_atoms": 0.062, "formation_energy_eV_per_atom": -0.452, "structure_is_from": "OQMD"}], "energy_above_that_mixture_meV_per_atom": 30}, "structure": {"cell": {"a": 7.695, "b": 9.561, "c": 7.833, "beta": 90.43}, "sites": [["Ba", "2m", 0.2692, 0, 0.3077], ["Ba", "2n", 0.2668, 0.5, 0.3046], ["Ba", "4o", 0.2096, 0.2534, 0.826], ["Pd", "1a", 0, 0, 0], ["Pt", "1b", 0, 0.5, 0], ["Ag", "2l", 0.5, 0.2509, 0.5]], "relaxed_in": "r²SCAN", "before_relaxation": {"source": "a calculated one from the Alexandria database", "space_group": "P2/m", "cell": {"a": 7.688, "b": 9.561, "c": 7.919, "beta": 90.16}, "sites": [["Ba", "2m", 0.2546, 0, 0.3196], ["Ba", "2n", 0.2525, 0.5, 0.3164], ["Ba", "4o", 0.2223, 0.2532, 0.8364], ["Pd", "1a", 0, 0, 0], ["Pt", "1b", 0, 0.5, 0], ["Ag", "2l", 0.5, 0.251, 0.5]]}}, "notes_on_the_results": {"notes": ["No lower state came from starting with parallel spins."]}, "run_times": {"relaxation_and_ground_state": ["The learned potential PET-MAD, first guess at the structure, which DFT may not use (12 atoms): 27 s on 4 vCPUs (AMD EPYC).", "Our DFT code, r²SCAN single point, 2 runs (12 atoms): 19 s (60 k-points, light settings) and 54 s (3×3×3 k-mesh, spin-polarised) on 4 vCPUs (AMD EPYC).", "Our DFT code, r²SCAN single point, 2 runs (12 atoms, 60 k-points, spin-polarised, light settings): 16 to 19 s each on 16 vCPUs (AMD EPYC).", "Our DFT code, r²SCAN relaxation, 2 runs (12 atoms): 30 s (72 k-points, 6 steps) and 31 s (150 k-points, 4 steps) on 16 vCPUs (AMD EPYC).", "Our DFT code, r²SCAN single point with band energies (12 atoms, 90 k-points, bands at 138 k-points): 24 s on 16 vCPUs (AMD EPYC).", "Our DFT code, r²SCAN single point with density of states (12 atoms, 45 k-points, 360-point k-mesh for the density of states): 17 s on 16 vCPUs (AMD EPYC).", "Our DFT code, r²SCAN+SOC single point with density of states (12 atoms, 45 k-points, 360-point k-mesh for the density of states): 1.8 min on 16 vCPUs (AMD EPYC).", "Together these used 71 vCPU-minutes."]}}